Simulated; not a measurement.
{"title": "Diffusion of Pt through ZrN, by N vacancies", "series": ["Guests in ZrN, on the N site", "Pt in conducting nitrides, on a non-metal's site"], "method": "Plane-wave PAW DFT in our DFT code, in a neutral periodic cell of the ideal crystal, of fixed size, at 0 K, with no zero-point energy or spin–orbit coupling. The learned potential PET-OMat-S 1.0 proposed starting structures, and gives none of the values. r²SCAN relaxed them with quicker settings: a 2×2×2 k-mesh, a smearing of 0.2 eV, coarser grids, larger cores for a host's late metals, and plane waves that fade out around 390 eV. r²SCAN's energies are single points at those structures, on a 6×6×6 mesh (interpolated from a coarser one) with that cutoff at 570 eV and a search for lower electronic and magnetic states, and are extrapolated from a smearing of 0.1 eV to none. PBEsol, RPBE and optB86b-vdW gave single points on the coarse mesh, with spin only where r²SCAN has moments and with those structures stretched to each one's own lattice, and take r²SCAN's correction for the mesh.", "search": "The potential found 4 forms and tried 44 paths between them. r²SCAN then made 5 relaxations, screened the saddles that could matter by single points, and made 4 climbing-image elastic bands, from bent starts. No saddle's vibrations were calculated. The search allows one vacancy, within 5.9 Å of the guest, and at most one host atom on a wrong site, so it leaves out clusters of vacancies. This is diffusion through the perfect lattice, while in a real film grain boundaries are often much faster.", "definitions": "The migration barrier is the highest saddle of the lowest path found on which the guest can travel without end, over the defect's lowest form. The pair has to travel as a whole, so the vacancy must also get round the guest, or leave it and come back. A binding energy is positive where the two attract. The activation energies are the highest saddle over the lone guest on its site, with and without the cost of making the vacancy, and hold at low temperature while few guests are paired. But where a vacancy costs less than the binding energy, most guests on these sites are paired in equilibrium, so the one with equilibrium vacancies counts from the pair, and equals the migration barrier. Clusters aren't allowed for. A guest that prefers another sort of site has to pay that difference too. A removed host atom goes to a reservoir at either of two limits. Each is where the host meets that pure element (hexagonal close-packed Zr; N₂ gas) or, if that comes first, where the other element's vacancies cost nothing. Each method has its own limits, which are named as in r²SCAN. These are outer bounds, which ignore antisites, the host's other compounds and any that the guest would form. A relaxation volume is by how much the defect would swell a free crystal, and directions are on the conventional cell's three axes.", "known_errors": "Against measurements, the main method's activation energies with equilibrium vacancies, taken at a pure element's chemical potential or midway between the two and not at these records' narrower limits, were 51% off on average (2.25 eV, and at worst 101% too high, for Mo in MoSi₂) for 10 cases in TiC, ZrC, NbC, NiAl, MoSi₂, TiSi₂, CoSi₂ and TiN, and 9 were too high. That misses our mark for the values. The other functionals erred alike. The cell's size and the search's limits explain a part. The rest, which wasn't tested, is probably that real samples are off stoichiometry, and diffuse by clusters of defects or along boundaries. So diffusion in a real film may be many decades faster. The barrier wasn't checked apart from the other terms. In tests, a final mesh 1.6 times as dense moved 9 barriers by 0.01 eV on average (0.4% of their size, and 0.03 eV at most), and 21 vacancies' formation energies by 0.03 eV on average (1.4% of their size, and 0.13 eV at most). Cells of twice the size moved 14 barriers by 0.09 eV on average (3.0% of their size, and 0.39 eV at most), and 12 vacancies' formation energies by 0.07 eV on average (2.3% of their size, and 0.29 eV at most). VASP in our DFT code's place moved 7 barriers by 0.01 eV on average (0.3% of their size, and 0.02 eV at most), and 4 vacancies' formation energies by 0.01 eV on average (0.3% of their size, and 0.02 eV at most). The search can miss a lower path or form. Of 53 routes that a test searched again, twice as hard and with other potentials, 4 ended with a saddle or a resting form over 0.1 eV lower, and 2 with one that much higher, by up to 23% of the barrier. Binding energies are less sure in proportion. The denser mesh moved 7 of them by 0.03 eV on average (9% of their size, and 0.06 eV at most), and the larger cells moved 10 by 0.04 eV (10%, and 0.14 eV at most).", "host": {"name": "ZrN", "structure": "rock salt", "space_group": "Fm-3m (225)", "r²SCAN lattice constants, Å": [4.586, 4.586, 4.586], "r²SCAN bulk modulus, GPa": 262, "supercell": "128 sites, at least 12.97 Å from their images", "formation energy, eV per atom": {"r²SCAN": -1.94, "PBEsol": -1.94, "RPBE": -1.54, "optB86b-vdW": -1.95}, "r²SCAN mean Bader charges, e": {"Zr": 1.98, "N": -1.98}, "r²SCAN chemical potentials, in eV from the pure elements'": {"Zr-rich (where N vacancies cost nothing)": {"Zr": -0.4, "N": -3.48}, "N-rich (where Zr vacancies cost nothing)": {"Zr": -2.62, "N": -1.26}}}, "values": {"migration barrier, eV": {"r²SCAN": 3.42, "PBEsol": 3.56, "RPBE": 3.15, "optB86b-vdW": 3.49}, "vacancy's formation energy, eV": {"against pure N": {"r²SCAN": 3.48, "PBEsol": 3.4, "RPBE": 2.63, "optB86b-vdW": 3.5}, "Zr-rich (where N vacancies cost nothing)": {"r²SCAN": 0.0, "PBEsol": 0.0, "RPBE": 0.0, "optB86b-vdW": 0.0}, "N-rich (where Zr vacancies cost nothing)": {"r²SCAN": 2.21, "PBEsol": 2.97, "RPBE": 1.97, "optB86b-vdW": 2.82}}, "activation energy with equilibrium vacancies, eV": {"Zr-rich (where N vacancies cost nothing)": {"r²SCAN": 3.42, "PBEsol": 3.56, "RPBE": 3.15, "optB86b-vdW": 3.49}, "N-rich (where Zr vacancies cost nothing)": {"r²SCAN": 5.61, "PBEsol": 6.49, "RPBE": 5.09, "optB86b-vdW": 6.28}}, "binding energy of the lowest pair, eV": {"r²SCAN": 0.03, "PBEsol": 0.04, "RPBE": 0.02, "optB86b-vdW": 0.03}, "activation energy at a fixed concentration of vacancies, eV": {"r²SCAN": 3.39, "PBEsol": 3.52, "RPBE": 3.12, "optB86b-vdW": 3.46}, "r²SCAN binding energy of a pair 5.62 Å apart, eV": 0.03, "the path's highest hop that moves the guest": {"in which": "the guest moves 3.06 Å", "its top over the lowest pair, eV": {"r²SCAN": 2.97, "PBEsol": 2.92, "RPBE": 2.76, "optB86b-vdW": 2.94}}, "directions": "That barrier is for travel in all three dimensions.", "agreement": "r²SCAN, PBEsol, RPBE and optB86b-vdW put the migration barrier from 3.15 to 3.56 eV, a spread of 12% of r²SCAN's value."}, "rates": {"about": "Each is log₁₀ of a rate in s⁻¹, as ν exp(−E/kT) with that functional's energy. ν is 11 THz, the frequency in a sine-shaped well of the limiting hop's r²SCAN height, length and mass. That leaves out the entropy and the number of equivalent hops, which can add two or more decades, and an error of 0.1 eV is 0.75 decades at 400 °C.", "one pair's passages over the highest saddle": {"100 °C": {"r²SCAN": -33.2, "PBEsol": -35.1, "RPBE": -29.5, "optB86b-vdW": -34.1}, "400 °C": {"r²SCAN": -12.6, "PBEsol": -13.6, "RPBE": -10.6, "optB86b-vdW": -13.1}, "800 °C": {"r²SCAN": -3.0, "PBEsol": -3.7, "RPBE": -1.8, "optB86b-vdW": -3.4}}}, "the lowest form, in r²SCAN": {"form": "The guest is on a site of N, 0.01 Å from its centre. Empty site: N (5.6 Å from the guest).", "guest's nearest atoms' distances, Å": {"Zr": [2.5, 2.5, 2.51, 2.51, 2.51, 2.52]}, "guest's Bader charge, e": -1.8, "guest's Bader volume, Å³": 21.6, "guest's moment, μB": 0.0, "relaxation volume, Å³": 17.6, "atoms around the guest (x y z from it, Å)": "Zr -2.50 0.00 0.00; Zr 0.00 -2.50 0.00; Zr 0.01 0.01 -2.51; Zr 0.01 2.51 0.01; Zr 2.51 0.01 0.01; Zr 0.03 0.03 2.52; N -2.32 -2.32 0.00; N 0.00 2.33 2.31; N 2.33 0.00 2.31; N -2.32 0.01 2.32; N 0.01 -2.32 2.32; N -2.32 0.00 -2.32; N 0.00 -2.32 -2.32; N 2.33 2.33 -0.02; N 0.00 2.33 -2.32; N 2.33 0.00 -2.32; N 2.33 -2.32 0.00; N -2.32 2.33 0.00"}, "the highest saddle, in r²SCAN": {"on a hop in which": "an atom of N moves 3.25 Å", "that atom's nearest atoms' distances, Å": {"Zr": [1.96, 1.96, 2.11, 2.49]}, "guest's nearest atoms' distances, Å": {"Zr": [2.49, 2.49, 2.5, 2.51, 2.55, 2.56]}, "guest's Bader charge, e": -1.93, "guest's Bader volume, Å³": 22.6, "guest's moment, μB": 0.0, "relaxation volume, Å³": 25.5, "atoms around the guest (x y z from it, Å)": "Zr -2.48 0.02 -0.19; Zr 0.08 0.02 2.49; Zr 0.09 -2.50 -0.10; Zr 0.07 2.50 -0.07; Zr 2.55 0.01 -0.07; Zr 0.10 0.01 -2.56; N 0.17 -2.42 2.16; N -2.25 -2.34 -0.16; N -2.26 2.35 -0.10; N 0.08 2.34 2.27; N 2.40 0.01 2.25; N -2.25 0.02 -2.40; N 2.40 -2.32 -0.07; N 0.08 -2.31 -2.40; N 2.38 2.33 -0.07; N 0.07 2.34 -2.39; N 2.39 0.01 -2.38"}, "path": {"about": "Energies here are r²SCAN's with the quicker settings, over form A, which is the lowest with the final ones. These hops can be repeated without end, and each round advances the guest by 1.62 Å along [1 -1 0] on average.", "forms": {"A": {"energy, eV": 0.0, "form": "The guest is on a site of N, 0.01 Å from its centre. Empty site: N (5.6 Å from the guest)."}, "B": {"energy, eV": 0.02, "form": "The guest is on a site of N, 0.09 Å from its centre. Empty site: N (3.2 Å from the guest)."}}, "hops": [{"from": "A", "to": "B", "in which": "an atom of N moves 3.25 Å", "top, eV": 3.45}, {"from": "B", "to": "B", "in which": "the guest moves 3.06 Å", "top, eV": 2.96}, {"from": "B", "to": "A", "in which": "an atom of N moves 3.25 Å", "top, eV": 3.45}]}, "run_times": ["r²SCAN relaxation of the perfect supercell, in our DFT code (128 atoms): 57 s on 16 vCPUs (AMD EPYC).", "r²SCAN single points at the full cutoff, on the fine mesh with a search for lower electronic states, and on the coarse mesh, in our DFT code, 5 runs (127 to 128 atoms): 404 to 1,567 s each on 32 vCPUs (AMD EPYC).", "single points in PBEsol, RPBE, optB86b-vdW, in our DFT code, 4 runs (127 to 128 atoms): 198 to 3,745 s each on 8 vCPUs (AMD EPYC, Intel Xeon).", "relaxations of a reference crystal or molecule in each functional, in our DFT code, 8 runs (1 to 2 atoms): 7 to 32 s each on 8 vCPUs (AMD EPYC, Intel Xeon).", "a search for forms and paths with the learned potential PET-OMat-S 1.0, which only proposes structures (127 atoms): 442 s on 8 vCPUs (AMD EPYC).", "a stretch of the search for the lowest path, which is many r²SCAN relaxations and elastic bands, in our DFT code, 2 runs (127 atoms): 2 to 3,103 s each on 16 vCPUs (AMD EPYC, AMD EPYC 9755).", "r²SCAN single points at the full cutoff, on the fine mesh with a search for lower electronic states, and on the coarse mesh, in our DFT code, 3 runs (127 atoms): 995 to 1,151 s each on 16 vCPUs (AMD EPYC).", "a search for single sites' forms with the learned potential PET-OMat-S 1.0, which only proposes structures, 2 runs (127 to 128 atoms): 46 to 353 s each on 4 vCPUs (AMD EPYC).", "r²SCAN relaxations of one site, in our DFT code, 2 runs (127 to 128 atoms): 56 to 57 s each on 8 vCPUs (AMD EPYC)."]}